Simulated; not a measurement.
{"material": "ZrAl₃ on InGaP₂(110)", "family": "metallic compounds on III–V and II–VI semiconductors", "design": {"semiconductor": "InGaP2", "face": "(110)", "contact": "ZrAl3"}, "name": "ZrAl₃ on InGaP₂(110)", "semiconductor": "InGaP2", "semiconductor_face": "(110)", "contact": "ZrAl3", "contact_structure": "relaxed from COD 2100751", "contact_space_group": "I4/mmm", "spin": "none, so any magnetic order is left out", "terminating_element": null, "segregated_element": null, "method": "Periodic cells of alternating semiconductor and contact, each with two interfaces and its own orientation of the contact, which takes the strain. The learned potential PET-MAD chose each cell's endings and arrangement. Our DFT code then relaxed all but the semiconductor's middle in r²SCAN (with that build's own PAW datasets, at 480 eV). That build's own runs of the bulk crystals set its energies and levels against tables of the crystals' lattices, energies of formation and HSE06 band edges. Those tables and the comparison with measurements were made beforehand, with older builds of our DFT code. A barrier joins r²SCAN's Fermi level to the bulk's HSE06 band edges through the electrostatic potential in that middle, with spin–orbit coupling in the valence edge. It and the interface energy are means of the cell's two interfaces. The interface energy is against the bulk semiconductor and the strained contact, whose strain energy is the learned potential's, at the chemical potentials given, which are in the middle of any range that is left free, and against the pure element for any added atoms. That with no reservoir has each cell at the potentials that favour it least, of those that the two crystals allow with the difference between the two mixed elements held as given. A relaxation has settled once its forces are under 0.12 eV/Å and the next step promises under 0.03 eV, or once they are under 0.35 eV/Å and two steps have gained under 0.03 eV.", "check_against_measurements": {"summary": "This method failed its comparison with measurements on such contacts. Against 47 published barriers of cleanly laid contacts on III–V crystals, nearly all pure metals and two on an antimony-covered face, it was 0.30 eV off (root mean square), and 0.19 eV too low on average. The difference between two contacts on one crystal was 0.22 eV off, which is worse than the 0.17 eV of predicting none, though the difference between two semiconductors under one metal did beat that. These compounds, the ordered alloys and interface energies are unchecked. So these values are this method's, and aren't known to be a real contact's.", "properties": {}}, "notes": ["every interface is clean and at 0 K; the search lets the outer 3 to 4 Å of each crystal mix, which for a reactive metal can take up most or all of the contact, as that may be only 11 Å thick", "the search is short and can miss the lowest arrangement, and the barriers have no image lowering or band bending", "the k-mesh is shifted to leave out the zone's centre, so states at a band's very edge aren't sampled; a negative barrier means that the Fermi level lies in the band, and its size is rough", "VASP supplied the band edges' small steps from the k-mesh to the true extrema, and the spin–orbit shift", "the two mixed elements' chemical potentials differ as the energies of formation of InP and GaP do, or as nearly as the contact allows", "InGaP₂ is an ordered crystal, which stands for the alloy with equal parts"], "caution": "Some of these results are doubtful; see the notes after them.", "electron_barrier_eV": 0.82, "hole_barrier_eV": 0.91, "hse06_band_gap_eV": 1.73, "interface_energy_J_per_m2": 0.98, "interface_energy_with_no_reservoir_J_per_m2": 1.57, "values_are": "means over the cells", "cells_without_a_result": 0, "barrier_standard_error_eV": 0.17, "barrier_standard_error_is": "from these cells' scatter", "chemical_potentials_against_the_elements_eV": {"In": -0.35, "Ga": -0.64, "P": -0.35, "Zr": -1.06, "Al": -0.35}, "cells": [{"contact_face": "(001)", "contact_strains_percent": [0.0, -4.8], "area_angstrom2": 91.5, "formula": "Al76Ga24In21P50Zr30", "electron_barrier_eV": 1.06, "hole_barrier_eV": 0.67, "interface_energy_J_per_m2": 0.89, "k_mesh": [4, 2, 1], "largest_force_eV_per_angstrom": 0.079, "relaxation_settled": true, "thickest_mixed_layer_angstrom": 0.0, "contact_atoms": 106, "contact_atoms_over_3.6_angstrom_from_the_semiconductors": 80, "structure_from_the_learned_potential": {"lattice_angstrom": [[8.004, 0.0, 0.0], [0.0, 11.427, 0.0], [-3.96, -2.566, 43.276]], "species": ["Al", "Al", "Al", "Al", "Al", "Al", "Al", "Al", "Al", "Al", "Al", "Al", "Al", "Al", "Al", "Al", "Al", "Zr", "Zr", "Zr", "Zr", "Zr", "Zr", "P", "P", "P", "P", "P", "P", "P", "Ga", "Ga", "Ga", "Ga", "In", "In", "In", "In", "P", "P", "P", "P", "Ga", "P", "Ga", "P", "Ga", "P", "Ga", "P", "P", "In", "P", "In", "P", "In", "P", "In", "Ga", "P", "Ga", "P", "Ga", "P", "Ga", "P", "P", "In", "P", "In", "P", "In", "P", "In", "Ga", "P", "Ga", "P", "Ga", "P", "Ga", "P", "P", "In", "P", "In", "P", "In", "P", "In", "Ga", "P", "Ga", "P", "Ga", "P", "Ga", "P", "P", "P", "P", "P", "In", "In", "In", "In", "Ga", "Ga", "P", "Ga", "P", "Ga", "P", "In", "P", "P", "P", "P", "Zr", "Zr", "Zr", "Zr", "Zr", "Zr", "Al", "Al", "Al", "Al", "Al", "Al", "Al", "Al", "Al", "Al", "Al", "Al", "Al", "Al", "Al", "Al", "Al", "Al", "Al", "Al", "Al", "Al", "Al", "Zr", "Zr", "Zr", "Zr", "Zr", "Zr", "Al", "Al", "Al", "Al", "Al", "Al", "Al", "Al", "Al", "Al", "Al", "Al", "Zr", "Zr", "Zr", "Zr", "Zr", "Zr", "Al", "Al", "Al", "Al", "Al", "Al", "Al", "Al", "Al", "Al", "Al", "Al", "Al", "Al", "Al", "Al", "Al", "Al", "Al", "Al", "Al", "Al", "Al", "Al", "Zr", "Zr", "Zr", "Zr", "Zr", "Zr"], "cartesian_positions_angstrom": [[-0.002, 6.314, -15.118], [5.938, 4.337, -15.085], [2.064, 4.336, -15.084], [4.002, 10.048, -15.055], [-0.001, 2.383, -15.066], [4.002, 6.174, -15.035], [-0.001, 10.01, -15.019], [4.003, 2.48, -15.012], [1.999, 8.066, -14.975], [6.002, 8.068, -14.975], [1.994, 0.578, -14.966], [6.009, 0.576, -14.964], [-0.0, 4.395, -13.54], [4.001, 8.035, -13.098], [4.006, 0.62, -13.054], [0.001, 0.516, -12.99], [0.002, 8.055, -12.933], [2.12, 10.027, -12.905], [5.882, 10.026, -12.899], [5.891, 6.054, -12.629], [2.114, 6.05, -12.626], [2.018, 2.606, -12.623], [5.992, 2.609, -12.624], [4.004, 4.282, -11.817], [0.001, 10.021, -11.456], [0.009, 4.003, -11.328], [2.022, 1.372, -10.205], [5.992, 1.377, -10.204], [6.011, 7.001, -10.125], [2.0, 7.003, -10.125], [4.01, 11.38, -10.221], [4.004, 5.656, -9.86], [0.004, 5.751, -9.71], [0.004, 11.583, -9.712], [2.03, 2.8, -8.081], [5.986, 2.802, -8.08], [5.968, 8.576, -8.065], [2.045, 8.577, -8.065], [4.007, 10.166, -8.088], [4.007, 4.354, -7.913], [0.004, 10.092, -7.911], [0.006, 4.324, -7.867], [8.004, 0.0, -6.003], [6.003, 7.021, -6.003], [8.004, 5.714, -6.003], [6.003, 1.308, -6.003], [4.002, 0.0, -6.003], [2.001, 7.021, -6.003], [4.002, 5.714, -6.003], [2.001, 1.308, -6.003], [8.004, 10.119, -4.002], [6.003, 8.57, -4.002], [8.004, 4.406, -4.002], [6.003, 2.857, -4.002], [4.002, 10.119, -4.002], [2.001, 8.57, -4.002], [4.002, 4.406, -4.002], [2.001, 2.857, -4.002], [8.004, 0.0, -2.001], [6.003, 7.021, -2.001], [8.004, 5.714, -2.001], [6.003, 1.308, -2.001], [4.002, 0.0, -2.001], [2.001, 7.021, -2.001], [4.002, 5.714, -2.001], [2.001, 1.308, -2.001], [8.004, 10.119, 0.0], [6.003, 8.57, 0.0], [8.004, 4.406, 0.0], [6.003, 2.857, 0.0], [4.002, 10.119, 0.0], [2.001, 8.57, 0.0], [4.002, 4.406, 0.0], [2.001, 2.857, 0.0], [8.004, 0.0, 2.001], [6.003, 7.021, 2.001], [8.004, 5.714, 2.001], [6.003, 1.308, 2.001], [4.002, 0.0, 2.001], [2.001, 7.021, 2.001], [4.002, 5.714, 2.001], [2.001, 1.308, 2.001], [8.004, 10.119, 4.002], [6.003, 8.57, 4.002], [8.004, 4.406, 4.002], [6.003, 2.857, 4.002], [4.002, 10.119, 4.002], [2.001, 8.57, 4.002], [4.002, 4.406, 4.002], [2.001, 2.857, 4.002], [8.004, 0.0, 6.003], [6.003, 7.021, 6.003], [8.004, 5.714, 6.003], [6.003, 1.308, 6.003], [4.002, 0.0, 6.003], [2.001, 7.021, 6.003], [4.002, 5.714, 6.003], [2.001, 1.308, 6.003], [7.989, 4.266, 7.804], [4.032, 4.339, 7.956], [3.995, 10.115, 7.988], [7.986, 10.19, 8.029], [2.027, 2.816, 8.02], [6.024, 8.56, 8.067], [1.964, 8.574, 8.076], [5.986, 2.731, 8.124], [0.021, 5.63, 9.664], [4.02, 5.747, 9.847], [1.97, 6.939, 10.026], [3.989, 11.273, 10.069], [6.074, 6.94, 10.027], [7.944, 11.385, 10.133], [5.861, 1.334, 10.464], [2.002, 1.71, 10.519], [0.086, 3.877, 11.314], [7.965, 9.327, 11.42], [4.057, 9.329, 11.465], [4.084, 5.587, 12.333], [1.998, 11.095, 12.639], [2.135, 7.56, 12.657], [5.876, 3.668, 12.645], [5.958, 7.57, 12.658], [6.056, 11.157, 12.723], [2.237, 3.818, 12.773], [0.088, 1.803, 12.923], [3.976, 1.676, 12.866], [8.031, 5.598, 13.016], [0.031, 9.345, 13.675], [4.044, 9.385, 13.739], [6.049, 1.8, 14.98], [2.042, 1.8, 14.997], [6.046, 5.526, 15.041], [0.053, 3.667, 15.032], [2.033, 5.558, 15.082], [4.048, 3.668, 15.063], [0.033, 11.407, 15.118], [4.052, 7.305, 15.138], [4.048, 11.446, 15.13], [0.027, 7.353, 15.175], [2.025, 9.377, 15.251], [6.054, 9.389, 15.263], [2.045, 3.67, 17.283], [2.042, 11.308, 17.347], [2.044, 7.452, 17.355], [6.046, 3.66, 17.268], [6.045, 11.312, 17.354], [6.045, 7.459, 17.352], [4.043, 1.776, 17.348], [4.042, 9.383, 17.37], [4.053, 5.557, 17.365], [0.046, 1.78, 17.321], [0.045, 9.385, 17.386], [0.037, 5.555, 17.36], [0.042, 3.659, 19.458], [0.04, 11.298, 19.467], [0.042, 7.472, 19.475], [4.044, 3.663, 19.463], [4.044, 11.292, 19.468], [4.043, 7.473, 19.474], [2.043, 5.559, 19.473], [2.04, 1.771, 19.466], [2.044, 9.384, 19.476], [6.046, 5.559, 19.472], [6.048, 1.771, 19.466], [6.044, 9.384, 19.476], [0.045, 5.574, 21.55], [0.046, 1.764, 21.553], [0.046, 9.38, 21.558], [4.048, 5.574, 21.554], [4.047, 1.763, 21.55], [4.048, 9.38, 21.56], [2.046, 3.668, 21.658], [2.046, 11.285, 21.659], [2.045, 7.475, 21.66], [6.048, 3.667, 21.66], [6.048, 11.285, 21.658], [6.049, 7.476, 21.662], [2.039, 5.581, 23.832], [2.047, 1.76, 23.823], [2.041, 9.377, 23.841], [6.049, 5.581, 23.833], [6.04, 1.76, 23.823], [6.047, 9.377, 23.841], [0.041, 3.678, 23.835], [0.041, 11.276, 23.841], [0.041, 7.476, 23.86], [4.043, 3.659, 23.836], [4.043, 11.287, 23.848], [4.044, 7.483, 23.854], [0.042, 5.565, 26.053], [0.042, 1.763, 25.962], [0.042, 9.389, 26.048], [4.044, 5.582, 25.97], [4.044, 1.764, 26.084], [4.044, 9.375, 26.025], [2.042, 3.678, 26.074], [2.042, 11.278, 26.098], [2.041, 7.478, 26.155], [6.048, 3.677, 26.074], [6.048, 11.278, 26.098], [6.05, 7.478, 26.157]]}, "structure_relaxed_in_r2scan": {"lattice_angstrom": [[8.004, 0.0, 0.0], [0.0, 11.427, 0.0], [-3.962, -2.557, 43.256]], "species": ["Al", "Al", "Al", "Al", "Al", "Al", "Al", "Al", "Al", "Al", "Al", "Al", "Al", "Al", "Al", "Al", "Al", "Zr", "Zr", "Zr", "Zr", "Zr", "Zr", "P", "P", "P", "P", "P", "P", "P", "Ga", "Ga", "Ga", "Ga", "In", "In", "In", "In", "P", "P", "P", "P", "Ga", "P", "Ga", "P", "Ga", "P", "Ga", "P", "P", "In", "P", "In", "P", "In", "P", "In", "Ga", "P", "Ga", "P", "Ga", "P", "Ga", "P", "P", "In", "P", "In", "P", "In", "P", "In", "Ga", "P", "Ga", "P", "Ga", "P", "Ga", "P", "P", "In", "P", "In", "P", "In", "P", "In", "Ga", "P", "Ga", "P", "Ga", "P", "Ga", "P", "P", "P", "P", "P", "In", "In", "In", "In", "Ga", "Ga", "P", "Ga", "P", "Ga", "P", "In", "P", "P", "P", "P", "Zr", "Zr", "Zr", "Zr", "Zr", "Zr", "Al", "Al", "Al", "Al", "Al", "Al", "Al", "Al", "Al", "Al", "Al", "Al", "Al", "Al", "Al", "Al", "Al", "Al", "Al", "Al", "Al", "Al", "Al", "Zr", "Zr", "Zr", "Zr", "Zr", "Zr", "Al", "Al", "Al", "Al", "Al", "Al", "Al", "Al", "Al", "Al", "Al", "Al", "Zr", "Zr", "Zr", "Zr", "Zr", "Zr", "Al", "Al", "Al", "Al", "Al", "Al", "Al", "Al", "Al", "Al", "Al", "Al", "Al", "Al", "Al", "Al", "Al", "Al", "Al", "Al", "Al", "Al", "Al", "Al", "Zr", "Zr", "Zr", "Zr", "Zr", "Zr"], "cartesian_positions_angstrom": [[0.003, 6.315, -15.159], [5.921, 4.329, -15.094], [2.089, 4.329, -15.095], [4.005, 10.028, -15.052], [0.002, 2.356, -15.112], [4.005, 6.157, -15.042], [0.003, 9.993, -15.02], [4.005, 2.483, -15.021], [2.017, 8.045, -14.99], [5.993, 8.044, -14.991], [2.007, 0.559, -14.98], [6.002, 0.56, -14.982], [0.004, 4.377, -13.588], [4.006, 8.009, -13.064], [4.006, 0.603, -13.032], [0.003, 0.532, -12.974], [0.003, 8.026, -12.924], [2.096, 10.01, -12.94], [5.916, 10.011, -12.945], [5.937, 6.023, -12.631], [2.075, 6.023, -12.631], [2.01, 2.6, -12.656], [6.002, 2.599, -12.656], [4.006, 4.311, -11.818], [0.003, 10.047, -11.444], [0.003, 4.033, -11.377], [2.028, 1.393, -10.21], [5.982, 1.394, -10.208], [5.979, 7.012, -10.141], [2.03, 7.013, -10.142], [4.006, 11.381, -10.175], [4.005, 5.628, -9.842], [0.002, 5.794, -9.74], [0.002, 11.624, -9.698], [2.025, 2.8, -8.075], [5.984, 2.801, -8.075], [5.972, 8.563, -8.063], [2.037, 8.564, -8.063], [4.004, 10.144, -8.067], [4.004, 4.346, -7.893], [0.003, 10.093, -7.917], [0.002, 4.339, -7.894], [8.004, 0.0, -6.003], [6.003, 7.021, -6.003], [8.004, 5.714, -6.003], [6.003, 1.308, -6.003], [4.002, 0.0, -6.003], [2.001, 7.021, -6.003], [4.002, 5.714, -6.003], [2.001, 1.308, -6.003], [8.004, 10.119, -4.002], [6.003, 8.57, -4.002], [8.004, 4.406, -4.002], [6.003, 2.857, -4.002], [4.002, 10.119, -4.002], [2.001, 8.57, -4.002], [4.002, 4.406, -4.002], [2.001, 2.857, -4.002], [8.004, 0.0, -2.001], [6.003, 7.021, -2.001], [8.004, 5.714, -2.001], [6.003, 1.308, -2.001], [4.002, 0.0, -2.001], [2.001, 7.021, -2.001], [4.002, 5.714, -2.001], [2.001, 1.308, -2.001], [8.004, 10.119, 0.0], [6.003, 8.57, 0.0], [8.004, 4.406, 0.0], [6.003, 2.857, 0.0], [4.002, 10.119, 0.0], [2.001, 8.57, 0.0], [4.002, 4.406, 0.0], [2.001, 2.857, 0.0], [8.004, 0.0, 2.001], [6.003, 7.021, 2.001], [8.004, 5.714, 2.001], [6.003, 1.308, 2.001], [4.002, 0.0, 2.001], [2.001, 7.021, 2.001], [4.002, 5.714, 2.001], [2.001, 1.308, 2.001], [8.004, 10.119, 4.002], [6.003, 8.57, 4.002], [8.004, 4.406, 4.002], [6.003, 2.857, 4.002], [4.002, 10.119, 4.002], [2.001, 8.57, 4.002], [4.002, 4.406, 4.002], [2.001, 2.857, 4.002], [8.004, 0.0, 6.003], [6.003, 7.021, 6.003], [8.004, 5.714, 6.003], [6.003, 1.308, 6.003], [4.002, 0.0, 6.003], [2.001, 7.021, 6.003], [4.002, 5.714, 6.003], [2.001, 1.308, 6.003], [7.993, 4.263, 7.81], [4.047, 4.34, 7.957], [3.995, 10.138, 7.989], [7.977, 10.188, 8.014], [2.043, 2.827, 8.015], [6.017, 8.57, 8.053], [1.967, 8.589, 8.062], [5.995, 2.728, 8.124], [0.034, 5.658, 9.648], [4.03, 5.788, 9.807], [1.976, 6.961, 10.014], [3.999, 11.284, 10.093], [6.084, 6.96, 10.024], [7.934, 11.413, 10.107], [5.859, 1.357, 10.507], [1.986, 1.705, 10.51], [0.097, 3.878, 11.296], [7.981, 9.352, 11.424], [4.059, 9.325, 11.436], [4.075, 5.555, 12.311], [2.005, 11.037, 12.666], [2.151, 7.558, 12.66], [5.883, 3.685, 12.657], [5.951, 7.554, 12.68], [6.042, 11.084, 12.749], [2.223, 3.842, 12.801], [0.1, 1.793, 12.995], [3.965, 1.672, 12.878], [8.029, 5.588, 13.027], [0.024, 9.307, 13.692], [4.046, 9.356, 13.718], [6.032, 1.776, 15.023], [2.064, 1.775, 15.043], [6.046, 5.547, 15.093], [0.052, 3.67, 15.08], [2.038, 5.57, 15.121], [4.051, 3.657, 15.1], [0.033, 11.38, 15.152], [4.058, 7.334, 15.201], [4.057, 11.389, 15.174], [0.026, 7.35, 15.238], [2.034, 9.365, 15.279], [6.041, 9.369, 15.297], [2.046, 3.65, 17.303], [2.043, 11.309, 17.335], [2.044, 7.438, 17.36], [6.041, 3.652, 17.296], [6.044, 11.298, 17.34], [6.042, 7.444, 17.366], [4.05, 1.759, 17.367], [4.035, 9.376, 17.393], [4.045, 5.546, 17.394], [0.036, 1.762, 17.349], [0.05, 9.38, 17.404], [0.04, 5.544, 17.387], [0.043, 3.65, 19.473], [0.042, 11.291, 19.475], [0.044, 7.462, 19.487], [4.043, 3.654, 19.484], [4.044, 11.289, 19.477], [4.042, 7.465, 19.484], [2.043, 5.546, 19.49], [2.042, 1.765, 19.473], [2.043, 9.378, 19.492], [6.044, 5.549, 19.49], [6.046, 1.764, 19.474], [6.044, 9.378, 19.488], [0.043, 5.571, 21.558], [0.041, 1.756, 21.547], [0.042, 9.368, 21.556], [4.044, 5.569, 21.562], [4.043, 1.754, 21.557], [4.046, 9.371, 21.561], [2.042, 3.664, 21.665], [2.042, 11.276, 21.665], [2.043, 7.471, 21.678], [6.046, 3.663, 21.665], [6.046, 11.277, 21.66], [6.047, 7.469, 21.675], [2.038, 5.572, 23.823], [2.05, 1.754, 23.804], [2.041, 9.369, 23.832], [6.051, 5.573, 23.822], [6.039, 1.754, 23.803], [6.048, 9.371, 23.83], [0.043, 3.672, 23.81], [0.042, 11.267, 23.821], [0.042, 7.472, 23.862], [4.044, 3.652, 23.813], [4.045, 11.28, 23.831], [4.045, 7.477, 23.843], [0.043, 5.556, 26.034], [0.042, 1.754, 25.92], [0.043, 9.383, 26.029], [4.045, 5.577, 25.931], [4.045, 1.761, 26.057], [4.045, 9.363, 25.987], [2.036, 3.668, 26.051], [2.042, 11.275, 26.079], [2.042, 7.467, 26.162], [6.053, 3.668, 26.051], [6.047, 11.274, 26.079], [6.049, 7.467, 26.162]]}}, {"contact_face": "(001)", "contact_strains_percent": [6.1, 1.0], "area_angstrom2": 68.6, "formula": "Al52Ga18In18P39Zr21", "electron_barrier_eV": 0.5, "hole_barrier_eV": 1.23, "interface_energy_J_per_m2": 0.94, "rough_electron_barriers_at_the_semiconductors_upper_and_lower_faces_from_the_field_in_its_middle_eV": [0.63, 0.37], "k_mesh": [6, 2, 1], "largest_force_eV_per_angstrom": 0.098, "relaxation_settled": true, "thickest_mixed_layer_angstrom": 2.5, "contact_atoms": 73, "contact_atoms_over_3.6_angstrom_from_the_semiconductors": 52, "structure_from_the_learned_potential": {"lattice_angstrom": [[0.0, 5.714, 0.0], [-12.006, 0.0, 0.0], [-1.306, 1.228, 44.398]], "species": ["Al", "Al", "Al", "Al", "Al", "Al", "Al", "Al", "Al", "Al", "Al", "Zr", "Zr", "P", "Zr", "Zr", "In", "P", "P", "Zr", "P", "P", "Ga", "Ga", "Ga", "P", "P", "In", "In", "In", "P", "P", "Ga", "P", "Ga", "P", "Ga", "P", "P", "In", "P", "In", "P", "In", "Ga", "P", "Ga", "P", "Ga", "P", "P", "In", "P", "In", "P", "In", "Ga", "P", "Ga", "P", "Ga", "P", "P", "In", "P", "In", "P", "In", "Ga", "P", "Ga", "P", "Ga", "P", "P", "P", "In", "In", "P", "In", "Ga", "Ga", "P", "P", "P", "Ga", "P", "In", "In", "Al", "P", "P", "Al", "Zr", "Al", "Al", "Zr", "Zr", "Zr", "Al", "Al", "Al", "Al", "Al", "Al", "Al", "Al", "Al", "Zr", "Zr", "Zr", "Zr", "Al", "Al", "Al", "Al", "Al", "Al", "Al", "Al", "Al", "Al", "Al", "Al", "Al", "Al", "Al", "Al", "Zr", "Zr", "Zr", "Zr", "Al", "Al", "Al", "Al", "Al", "Al", "Al", "Al", "Zr", "Zr", "Zr", "Zr", "Al", "Al", "Al", "Al"], "cartesian_positions_angstrom": [[-9.386, 1.182, -15.555], [-0.18, 4.064, -15.541], [-6.596, 1.18, -15.555], [-3.794, 4.062, -15.538], [-6.577, 4.016, -15.525], [-9.404, 4.016, -15.523], [-0.129, 1.107, -15.516], [-3.846, 1.111, -15.511], [-1.984, 2.554, -14.473], [-5.113, 5.428, -13.527], [-10.871, 5.429, -13.53], [-1.987, 5.407, -13.4], [-7.989, 5.45, -13.241], [-8.002, 2.621, -13.176], [-10.593, 2.558, -13.118], [-5.408, 2.555, -13.116], [-1.976, 2.52, -11.843], [-3.873, 4.315, -11.779], [-0.101, 4.33, -11.774], [-7.991, 2.803, -10.66], [-5.885, 1.415, -10.347], [-10.108, 1.425, -10.341], [-8.006, 5.601, -10.342], [-4.022, 5.649, -9.88], [-11.964, 5.656, -9.872], [-1.992, 1.19, -9.764], [-7.998, 4.411, -8.16], [-5.983, 2.782, -8.07], [-10.012, 2.782, -8.07], [-1.996, 2.929, -7.929], [-4.056, 4.383, -7.923], [-11.939, 4.382, -7.92], [-8.004, 0.0, -6.003], [-10.005, 1.308, -6.003], [-4.002, 0.0, -6.003], [-6.003, 1.308, -6.003], [-0.0, 0.0, -6.003], [-2.001, 1.308, -6.003], [-8.004, 4.406, -4.002], [-10.005, 2.857, -4.002], [-4.002, 4.406, -4.002], [-6.003, 2.857, -4.002], [-0.0, 4.406, -4.002], [-2.001, 2.857, -4.002], [-8.004, 0.0, -2.001], [-10.005, 1.308, -2.001], [-4.002, 0.0, -2.001], [-6.003, 1.308, -2.001], [-0.0, 0.0, -2.001], [-2.001, 1.308, -2.001], [-8.004, 4.406, 0.0], [-10.005, 2.857, 0.0], [-4.002, 4.406, 0.0], [-6.003, 2.857, 0.0], [-0.0, 4.406, 0.0], [-2.001, 2.857, 0.0], [-8.004, 0.0, 2.001], [-10.005, 1.308, 2.001], [-4.002, 0.0, 2.001], [-6.003, 1.308, 2.001], [-0.0, 0.0, 2.001], [-2.001, 1.308, 2.001], [-8.004, 4.406, 4.002], [-10.005, 2.857, 4.002], [-4.002, 4.406, 4.002], [-6.003, 2.857, 4.002], [-0.0, 4.406, 4.002], [-2.001, 2.857, 4.002], [-8.004, 0.0, 6.003], [-10.005, 1.308, 6.003], [-4.002, 0.0, 6.003], [-6.003, 1.308, 6.003], [-0.0, 0.0, 6.003], [-2.001, 1.308, 6.003], [-12.006, 4.338, 7.908], [-4.035, 4.378, 7.982], [-2.035, 2.854, 7.981], [-9.953, 2.88, 7.999], [-7.983, 4.478, 8.125], [-6.039, 2.857, 8.016], [-0.041, 5.655, 9.83], [-4.082, 5.67, 9.947], [-2.048, 1.199, 9.889], [-10.04, 1.25, 9.954], [-5.936, 1.428, 10.118], [-7.964, 5.789, 10.219], [-0.254, 4.327, 11.74], [-2.141, 2.56, 11.987], [-10.512, 2.462, 12.07], [-5.005, 2.345, 12.126], [-4.264, 4.675, 12.196], [-7.938, 5.259, 12.589], [-6.393, 1.066, 14.073], [-6.227, 3.933, 14.183], [-9.21, 3.842, 14.206], [-0.314, 0.906, 14.194], [-3.417, 0.869, 14.188], [-0.256, 3.77, 14.247], [-9.338, 0.983, 14.339], [-3.279, 3.757, 14.356], [-7.765, 2.42, 16.2], [-1.813, 5.234, 16.21], [-1.793, 2.336, 16.24], [-4.811, 2.378, 16.234], [-10.802, 5.235, 16.254], [-7.775, 5.272, 16.254], [-4.823, 5.27, 16.255], [-10.83, 2.384, 16.291], [-9.293, 0.974, 18.203], [-6.298, 3.817, 18.196], [-3.293, 0.947, 18.207], [-0.307, 3.823, 18.209], [-6.293, 0.963, 18.415], [-3.302, 3.808, 18.377], [-0.297, 0.964, 18.411], [-9.298, 3.83, 18.429], [-7.785, 2.393, 20.443], [-4.789, 5.247, 20.446], [-1.805, 2.39, 20.446], [-10.814, 5.254, 20.444], [-7.784, 5.254, 20.444], [-4.786, 2.39, 20.447], [-1.802, 5.245, 20.45], [-10.814, 2.391, 20.445], [-9.3, 0.967, 22.492], [-6.287, 3.82, 22.523], [-3.298, 0.961, 22.54], [-0.308, 3.819, 22.523], [-6.275, 0.962, 22.682], [-3.299, 3.816, 22.693], [-0.321, 0.962, 22.684], [-9.301, 3.823, 22.652], [-10.791, 5.247, 24.619], [-7.808, 2.396, 24.622], [-4.769, 5.24, 24.691], [-1.824, 2.391, 24.692], [-10.79, 2.397, 24.622], [-7.807, 5.248, 24.619], [-4.77, 2.392, 24.691], [-1.826, 5.24, 24.692], [-0.245, 0.96, 26.612], [-9.296, 3.836, 26.624], [-6.342, 0.96, 26.614], [-3.295, 3.801, 26.772], [-9.298, 0.975, 26.722], [-6.338, 3.819, 26.725], [-3.292, 0.946, 26.876], [-0.248, 3.818, 26.724]]}, "structure_relaxed_in_r2scan": {"lattice_angstrom": [[0.0, 5.714, 0.0], [-12.006, 0.0, 0.0], [-1.307, 1.224, 44.388]], "species": ["Al", "Al", "Al", "Al", "Al", "Al", "Al", "Al", "Al", "Al", "Al", "Zr", "Zr", "P", "Zr", "Zr", "In", "P", "P", "Zr", "P", "P", "Ga", "Ga", "Ga", "P", "P", "In", "In", "In", "P", "P", "Ga", "P", "Ga", "P", "Ga", "P", "P", "In", "P", "In", "P", "In", "Ga", "P", "Ga", "P", "Ga", "P", "P", "In", "P", "In", "P", "In", "Ga", "P", "Ga", "P", "Ga", "P", "P", "In", "P", "In", "P", "In", "Ga", "P", "Ga", "P", "Ga", "P", "P", "P", "In", "In", "P", "In", "Ga", "Ga", "P", "P", "P", "Ga", "P", "In", "In", "Al", "P", "P", "Al", "Zr", "Al", "Al", "Zr", "Zr", "Zr", "Al", "Al", "Al", "Al", "Al", "Al", "Al", "Al", "Al", "Zr", "Zr", "Zr", "Zr", "Al", "Al", "Al", "Al", "Al", "Al", "Al", "Al", "Al", "Al", "Al", "Al", "Al", "Al", "Al", "Al", "Zr", "Zr", "Zr", "Zr", "Al", "Al", "Al", "Al", "Al", "Al", "Al", "Al", "Zr", "Zr", "Zr", "Zr", "Al", "Al", "Al", "Al"], "cartesian_positions_angstrom": [[-9.387, 1.173, -15.555], [-0.207, 4.062, -15.543], [-6.6, 1.17, -15.556], [-3.775, 4.064, -15.538], [-6.578, 4.028, -15.537], [-9.409, 4.026, -15.535], [-0.142, 1.127, -15.514], [-3.84, 1.125, -15.513], [-1.99, 2.54, -14.454], [-5.104, 5.444, -13.504], [-10.887, 5.443, -13.51], [-1.991, 5.43, -13.365], [-7.995, 5.42, -13.238], [-7.998, 2.582, -13.254], [-10.562, 2.572, -13.117], [-5.437, 2.572, -13.113], [-1.988, 2.537, -11.796], [-3.9, 4.288, -11.751], [-0.084, 4.292, -11.752], [-8.002, 2.833, -10.779], [-5.904, 1.417, -10.39], [-10.098, 1.418, -10.388], [-8.001, 5.604, -10.349], [-4.042, 5.643, -9.878], [-11.958, 5.644, -9.874], [-1.997, 1.151, -9.756], [-8.002, 4.436, -8.146], [-6.006, 2.77, -8.105], [-9.997, 2.77, -8.104], [-1.999, 2.915, -7.952], [-4.061, 4.373, -7.91], [-11.943, 4.372, -7.909], [-8.004, 0.0, -6.003], [-10.005, 1.308, -6.003], [-4.002, 0.0, -6.003], [-6.003, 1.308, -6.003], [0.0, 0.0, -6.003], [-2.001, 1.308, -6.003], [-8.004, 4.406, -4.002], [-10.005, 2.857, -4.002], [-4.002, 4.406, -4.002], [-6.003, 2.857, -4.002], [0.0, 4.406, -4.002], [-2.001, 2.857, -4.002], [-8.004, 0.0, -2.001], [-10.005, 1.308, -2.001], [-4.002, 0.0, -2.001], [-6.003, 1.308, -2.001], [0.0, 0.0, -2.001], [-2.001, 1.308, -2.001], [-8.004, 4.406, 0.0], [-10.005, 2.857, 0.0], [-4.002, 4.406, 0.0], [-6.003, 2.857, 0.0], [0.0, 4.406, 0.0], [-2.001, 2.857, 0.0], [-8.004, 0.0, 2.001], [-10.005, 1.308, 2.001], [-4.002, 0.0, 2.001], [-6.003, 1.308, 2.001], [0.0, 0.0, 2.001], [-2.001, 1.308, 2.001], [-8.004, 4.406, 4.002], [-10.005, 2.857, 4.002], [-4.002, 4.406, 4.002], [-6.003, 2.857, 4.002], [0.0, 4.406, 4.002], [-2.001, 2.857, 4.002], [-8.004, 0.0, 6.003], [-10.005, 1.308, 6.003], [-4.002, 0.0, 6.003], [-6.003, 1.308, 6.003], [0.0, 0.0, 6.003], [-2.001, 1.308, 6.003], [-12.005, 4.334, 7.906], [-4.028, 4.382, 7.978], [-2.034, 2.846, 7.997], [-9.946, 2.878, 8.01], [-7.984, 4.487, 8.116], [-6.037, 2.866, 8.027], [-0.031, 5.658, 9.832], [-4.091, 5.674, 9.968], [-2.038, 1.192, 9.89], [-10.043, 1.262, 9.96], [-5.946, 1.439, 10.119], [-7.961, 5.792, 10.233], [-0.268, 4.338, 11.745], [-2.155, 2.582, 11.983], [-10.494, 2.502, 12.077], [-5.016, 2.346, 12.127], [-4.277, 4.716, 12.226], [-7.955, 5.234, 12.612], [-6.393, 1.055, 14.078], [-6.228, 3.912, 14.187], [-9.216, 3.836, 14.255], [-0.306, 0.878, 14.166], [-3.395, 0.896, 14.171], [-0.284, 3.718, 14.247], [-9.351, 0.985, 14.318], [-3.278, 3.77, 14.369], [-7.769, 2.41, 16.191], [-1.819, 5.231, 16.203], [-1.792, 2.33, 16.247], [-4.819, 2.372, 16.226], [-10.804, 5.228, 16.22], [-7.779, 5.259, 16.252], [-4.83, 5.266, 16.233], [-10.824, 2.371, 16.277], [-9.293, 0.964, 18.202], [-6.299, 3.816, 18.196], [-3.321, 0.949, 18.204], [-0.295, 3.83, 18.196], [-6.3, 0.961, 18.412], [-3.301, 3.809, 18.355], [-0.303, 0.97, 18.408], [-9.302, 3.825, 18.403], [-7.796, 2.386, 20.442], [-4.799, 5.244, 20.445], [-1.813, 2.388, 20.44], [-10.797, 5.243, 20.438], [-7.8, 5.252, 20.44], [-4.792, 2.384, 20.443], [-1.809, 5.245, 20.438], [-10.802, 2.388, 20.438], [-9.302, 0.96, 22.509], [-6.289, 3.819, 22.538], [-3.298, 0.957, 22.539], [-0.308, 3.818, 22.531], [-6.299, 0.962, 22.665], [-3.299, 3.809, 22.659], [-0.296, 0.962, 22.65], [-9.299, 3.817, 22.642], [-10.797, 5.25, 24.633], [-7.81, 2.391, 24.63], [-4.773, 5.247, 24.682], [-1.821, 2.386, 24.675], [-10.796, 2.39, 24.629], [-7.808, 5.248, 24.636], [-4.775, 2.387, 24.681], [-1.823, 5.248, 24.68], [-0.274, 0.973, 26.646], [-9.304, 3.819, 26.632], [-6.322, 0.971, 26.646], [-3.301, 3.811, 26.758], [-9.302, 0.96, 26.712], [-6.343, 3.824, 26.713], [-3.298, 0.958, 26.822], [-0.255, 3.825, 26.707]]}}, {"contact_face": "(001)", "contact_strains_percent": [1.0, -5.7], "area_angstrom2": 91.5, "formula": "Al77Ga24In20P51Zr30", "electron_barrier_eV": 0.91, "hole_barrier_eV": 0.83, "interface_energy_J_per_m2": 1.1, "rough_electron_barriers_at_the_semiconductors_upper_and_lower_faces_from_the_field_in_its_middle_eV": [0.77, 1.05], "k_mesh": [6, 2, 1], "largest_force_eV_per_angstrom": 0.113, "relaxation_settled": true, "thickest_mixed_layer_angstrom": 0.0, "contact_atoms": 107, "contact_atoms_over_3.6_angstrom_from_the_semiconductors": 82, "structure_from_the_learned_potential": {"lattice_angstrom": [[0.0, 5.714, 0.0], [-16.008, 0.0, 0.0], [-4.01, -3.081, 43.155]], "species": ["Al", "Al", "Al", "Al", "Al", "Al", "Al", "Al", "Al", "Al", "Al", "Al", "Al", "Al", "Al", "Zr", "Al", "Al", "Zr", "Zr", "Zr", "Zr", "Zr", "P", "P", "P", "P", "P", "P", "P", "P", "Ga", "Ga", "Ga", "Ga", "In", "In", "In", "In", "P", "P", "P", "P", "Ga", "P", "Ga", "P", "Ga", "P", "Ga", "P", "P", "In", "P", "In", "P", "In", "P", "In", "Ga", "P", "Ga", "P", "Ga", "P", "Ga", "P", "P", "In", "P", "In", "P", "In", "P", "In", "Ga", "P", "Ga", "P", "Ga", "P", "Ga", "P", "P", "In", "P", "In", "P", "In", "P", "In", "Ga", "P", "Ga", "P", "Ga", "P", "Ga", "P", "P", "P", "P", "P", "In", "In", "In", "In", "Ga", "Ga", "Ga", "P", "P", "Ga", "P", "P", "P", "P", "P", "Zr", "Zr", "Zr", "Zr", "Zr", "Zr", "Al", "Al", "Al", "Al", "Al", "Al", "Al", "Al", "Al", "Al", "Al", "Al", "Al", "Al", "Al", "Al", "Al", "Al", "Al", "Al", "Al", "Al", "Al", "Al", "Zr", "Zr", "Zr", "Zr", "Zr", "Zr", "Al", "Al", "Al", "Al", "Al", "Al", "Al", "Al", "Al", "Al", "Al", "Al", "Zr", "Zr", "Zr", "Zr", "Zr", "Zr", "Al", "Al", "Al", "Al", "Al", "Al", "Al", "Al", "Al", "Al", "Al", "Al", "Al", "Al", "Al", "Al", "Al", "Al", "Al", "Al", "Al", "Al", "Al", "Al", "Zr", "Zr", "Zr", "Zr", "Zr", "Zr"], "cartesian_positions_angstrom": [[-14.603, 1.422, -15.161], [-1.405, 1.42, -15.158], [-14.583, 4.274, -15.126], [-1.423, 4.272, -15.127], [-9.282, 1.63, -15.066], [-6.724, 1.628, -15.065], [-11.942, 4.38, -15.119], [-4.065, 4.38, -15.12], [-6.694, 4.446, -15.107], [-9.31, 4.446, -15.104], [-11.994, 1.593, -15.002], [-4.012, 1.59, -15.002], [0.001, 2.814, -13.506], [-13.238, 5.536, -13.092], [-2.768, 5.527, -13.091], [0.001, 5.656, -13.091], [-10.554, 3.037, -13.074], [-5.448, 3.034, -13.076], [-5.528, 5.931, -12.963], [-10.476, 5.933, -12.969], [-2.449, 2.584, -12.541], [-13.552, 2.593, -12.55], [-8.001, 1.857, -12.156], [-8.001, 4.754, -12.173], [-11.906, 4.238, -11.537], [-4.094, 4.23, -11.532], [0.007, 3.683, -11.351], [-9.918, 1.316, -10.186], [-6.082, 1.319, -10.187], [-2.04, 1.289, -10.21], [-13.954, 1.296, -10.211], [-16.0, 5.673, -9.906], [-11.96, 5.771, -9.773], [-4.042, 5.774, -9.777], [-8.0, 5.593, -9.884], [-1.987, 2.8, -8.107], [-14.012, 2.801, -8.105], [-10.012, 2.807, -8.079], [-5.984, 2.809, -8.078], [0.005, 4.38, -7.95], [-7.999, 4.326, -7.951], [-11.993, 4.367, -7.91], [-4.004, 4.37, -7.913], [-12.006, 0.0, -6.003], [-14.007, 1.308, -6.003], [-8.004, 0.0, -6.003], [-10.005, 1.308, -6.003], [-4.002, 0.0, -6.003], [-6.003, 1.308, -6.003], [-0.0, 0.0, -6.003], [-2.001, 1.308, -6.003], [-12.006, 4.406, -4.002], [-14.007, 2.857, -4.002], [-8.004, 4.406, -4.002], [-10.005, 2.857, -4.002], [-4.002, 4.406, -4.002], [-6.003, 2.857, -4.002], [-0.0, 4.406, -4.002], [-2.001, 2.857, -4.002], [-12.006, 0.0, -2.001], [-14.007, 1.308, -2.001], [-8.004, 0.0, -2.001], [-10.005, 1.308, -2.001], [-4.002, 0.0, -2.001], [-6.003, 1.308, -2.001], [-0.0, 0.0, -2.001], [-2.001, 1.308, -2.001], [-12.006, 4.406, 0.0], [-14.007, 2.857, 0.0], [-8.004, 4.406, 0.0], [-10.005, 2.857, 0.0], [-4.002, 4.406, 0.0], [-6.003, 2.857, 0.0], [-0.0, 4.406, 0.0], [-2.001, 2.857, 0.0], [-12.006, 0.0, 2.001], [-14.007, 1.308, 2.001], [-8.004, 0.0, 2.001], [-10.005, 1.308, 2.001], [-4.002, 0.0, 2.001], [-6.003, 1.308, 2.001], [-0.0, 0.0, 2.001], [-2.001, 1.308, 2.001], [-12.006, 4.406, 4.002], [-14.007, 2.857, 4.002], [-8.004, 4.406, 4.002], [-10.005, 2.857, 4.002], [-4.002, 4.406, 4.002], [-6.003, 2.857, 4.002], [-0.0, 4.406, 4.002], [-2.001, 2.857, 4.002], [-12.006, 0.0, 6.003], [-14.007, 1.308, 6.003], [-8.004, 0.0, 6.003], [-10.005, 1.308, 6.003], [-4.002, 0.0, 6.003], [-6.003, 1.308, 6.003], [-0.0, 0.0, 6.003], [-2.001, 1.308, 6.003], [-12.01, 4.33, 7.876], [-0.051, 4.371, 7.904], [-7.958, 4.369, 7.904], [-4.004, 4.411, 8.08], [-5.956, 2.803, 8.09], [-2.053, 2.804, 8.091], [-14.022, 2.799, 8.096], [-9.999, 2.801, 8.094], [-0.016, 5.866, 9.71], [-8.002, 5.866, 9.708], [-12.008, 5.58, 9.8], [-10.036, 1.26, 10.188], [-13.987, 1.255, 10.189], [-4.006, 5.434, 10.287], [-5.864, 1.397, 10.323], [-2.155, 1.4, 10.323], [-15.954, 4.105, 11.241], [-8.081, 4.111, 11.242], [-12.014, 3.547, 11.281], [-4.01, 2.746, 12.438], [-9.58, 2.576, 12.537], [-14.447, 2.572, 12.533], [-6.574, 5.728, 12.545], [-1.447, 5.729, 12.542], [-12.016, 5.636, 12.758], [-1.28, 2.83, 12.773], [-6.742, 2.83, 12.765], [-14.752, 5.463, 12.927], [-9.281, 5.469, 12.933], [-4.01, 5.591, 13.096], [-12.015, 2.759, 13.533], [-0.022, 1.324, 14.86], [-8.0, 1.329, 14.864], [-2.667, 4.155, 14.869], [-5.357, 4.156, 14.871], [-5.352, 1.378, 14.886], [-2.672, 1.377, 14.889], [-0.031, 4.162, 14.946], [-7.992, 4.161, 14.944], [-13.396, 4.25, 15.045], [-10.635, 4.25, 15.048], [-10.635, 1.247, 15.059], [-13.397, 1.249, 15.059], [-9.339, 2.738, 17.167], [-12.016, 5.606, 17.248], [-14.693, 2.738, 17.165], [-1.354, 5.616, 17.109], [-4.012, 2.756, 17.116], [-6.67, 5.616, 17.107], [-9.332, 5.596, 17.24], [-12.015, 2.747, 17.252], [-14.698, 5.595, 17.239], [-1.35, 2.756, 17.172], [-4.011, 5.614, 17.157], [-6.672, 2.756, 17.172], [-10.675, 4.172, 19.333], [-13.355, 1.328, 19.332], [-0.022, 4.172, 19.305], [-2.683, 1.318, 19.282], [-5.339, 4.179, 19.282], [-8.0, 1.322, 19.304], [-8.0, 4.172, 19.305], [-10.676, 1.327, 19.333], [-13.355, 4.171, 19.333], [-0.022, 1.321, 19.304], [-2.683, 4.178, 19.282], [-5.34, 1.317, 19.282], [-9.34, 5.61, 21.389], [-12.012, 2.762, 21.405], [-14.683, 5.61, 21.39], [-1.344, 2.739, 21.381], [-4.008, 5.592, 21.38], [-6.671, 2.74, 21.381], [-9.34, 2.754, 21.513], [-12.013, 5.619, 21.517], [-14.685, 2.754, 21.513], [-1.344, 5.597, 21.481], [-4.009, 2.736, 21.476], [-6.673, 5.597, 21.481], [-10.674, 4.214, 23.68], [-13.349, 1.353, 23.679], [-16.012, 4.179, 23.665], [-2.675, 1.29, 23.66], [-5.338, 4.15, 23.66], [-8.018, 1.314, 23.67], [-8.013, 4.178, 23.666], [-10.675, 1.352, 23.681], [-13.35, 4.213, 23.684], [-16.006, 1.313, 23.674], [-2.678, 4.149, 23.664], [-5.342, 1.289, 23.663], [-9.359, 5.658, 25.906], [-12.013, 2.819, 25.813], [-14.667, 5.658, 25.907], [-1.33, 2.708, 25.778], [-4.009, 5.536, 25.853], [-6.689, 2.707, 25.778], [-9.35, 2.806, 25.939], [-12.012, 5.674, 25.964], [-14.674, 2.806, 25.942], [-1.321, 5.565, 25.92], [-4.008, 2.678, 25.952], [-6.695, 5.564, 25.919]]}, "structure_relaxed_in_r2scan": {"lattice_angstrom": [[0.0, 5.714, 0.0], [-16.008, 0.0, 0.0], [-4.012, -2.878, 43.048]], "species": ["Al", "Al", "Al", "Al", "Al", "Al", "Al", "Al", "Al", "Al", "Al", "Al", "Al", "Al", "Al", "Zr", "Al", "Al", "Zr", "Zr", "Zr", "Zr", "Zr", "P", "P", "P", "P", "P", "P", "P", "P", "Ga", "Ga", "Ga", "Ga", "In", "In", "In", "In", "P", "P", "P", "P", "Ga", "P", "Ga", "P", "Ga", "P", "Ga", "P", "P", "In", "P", "In", "P", "In", "P", "In", "Ga", "P", "Ga", "P", "Ga", "P", "Ga", "P", "P", "In", "P", "In", "P", "In", "P", "In", "Ga", "P", "Ga", "P", "Ga", "P", "Ga", "P", "P", "In", "P", "In", "P", "In", "P", "In", "Ga", "P", "Ga", "P", "Ga", "P", "Ga", "P", "P", "P", "P", "P", "In", "In", "In", "In", "Ga", "Ga", "Ga", "P", "P", "Ga", "P", "P", "P", "P", "P", "Zr", "Zr", "Zr", "Zr", "Zr", "Zr", "Al", "Al", "Al", "Al", "Al", "Al", "Al", "Al", "Al", "Al", "Al", "Al", "Al", "Al", "Al", "Al", "Al", "Al", "Al", "Al", "Al", "Al", "Al", "Al", "Zr", "Zr", "Zr", "Zr", "Zr", "Zr", "Al", "Al", "Al", "Al", "Al", "Al", "Al", "Al", "Al", "Al", "Al", "Al", "Zr", "Zr", "Zr", "Zr", "Zr", "Zr", "Al", "Al", "Al", "Al", "Al", "Al", "Al", "Al", "Al", "Al", "Al", "Al", "Al", "Al", "Al", "Al", "Al", "Al", "Al", "Al", "Al", "Al", "Al", "Al", "Zr", "Zr", "Zr", "Zr", "Zr", "Zr"], "cartesian_positions_angstrom": [[-14.596, 1.259, -15.154], [-1.408, 1.259, -15.154], [-14.581, 4.142, -15.133], [-1.422, 4.142, -15.133], [-9.285, 1.428, -15.082], [-6.719, 1.428, -15.082], [-11.948, 4.182, -15.139], [-4.055, 4.183, -15.139], [-6.689, 4.213, -15.103], [-9.316, 4.213, -15.104], [-11.977, 1.358, -15.022], [-4.027, 1.359, -15.021], [0.002, 2.695, -13.491], [-13.222, 5.426, -13.111], [-2.781, 5.427, -13.11], [0.002, 5.557, -13.074], [-10.669, 2.833, -13.122], [-5.335, 2.834, -13.122], [-5.608, 5.735, -12.937], [-10.394, 5.735, -12.935], [-2.487, 2.469, -12.617], [-13.516, 2.468, -12.619], [-8.001, 2.075, -12.368], [-8.002, 4.9, -12.033], [-11.902, 4.147, -11.529], [-4.102, 4.148, -11.529], [-0.001, 3.607, -11.357], [-9.88, 1.397, -10.195], [-6.128, 1.397, -10.195], [-2.074, 1.247, -10.231], [-13.935, 1.246, -10.233], [-16.009, 5.633, -9.935], [-11.898, 5.775, -9.808], [-4.11, 5.775, -9.807], [-8.004, 5.687, -9.79], [-2.007, 2.787, -8.132], [-14.002, 2.786, -8.133], [-10.013, 2.82, -8.069], [-5.996, 2.82, -8.069], [-0.0, 4.36, -7.956], [-8.005, 4.334, -7.908], [-11.996, 4.376, -7.921], [-4.013, 4.376, -7.92], [-12.006, 0.0, -6.003], [-14.007, 1.308, -6.003], [-8.004, 0.0, -6.003], [-10.005, 1.308, -6.003], [-4.002, 0.0, -6.003], [-6.003, 1.308, -6.003], [0.0, 0.0, -6.003], [-2.001, 1.308, -6.003], [-12.006, 4.406, -4.002], [-14.007, 2.857, -4.002], [-8.004, 4.406, -4.002], [-10.005, 2.857, -4.002], [-4.002, 4.406, -4.002], [-6.003, 2.857, -4.002], [0.0, 4.406, -4.002], [-2.001, 2.857, -4.002], [-12.006, 0.0, -2.001], [-14.007, 1.308, -2.001], [-8.004, 0.0, -2.001], [-10.005, 1.308, -2.001], [-4.002, 0.0, -2.001], [-6.003, 1.308, -2.001], [0.0, 0.0, -2.001], [-2.001, 1.308, -2.001], [-12.006, 4.406, 0.0], [-14.007, 2.857, 0.0], [-8.004, 4.406, 0.0], [-10.005, 2.857, 0.0], [-4.002, 4.406, 0.0], [-6.003, 2.857, 0.0], [0.0, 4.406, 0.0], [-2.001, 2.857, 0.0], [-12.006, 0.0, 2.001], [-14.007, 1.308, 2.001], [-8.004, 0.0, 2.001], [-10.005, 1.308, 2.001], [-4.002, 0.0, 2.001], [-6.003, 1.308, 2.001], [0.0, 0.0, 2.001], [-2.001, 1.308, 2.001], [-12.006, 4.406, 4.002], [-14.007, 2.857, 4.002], [-8.004, 4.406, 4.002], [-10.005, 2.857, 4.002], [-4.002, 4.406, 4.002], [-6.003, 2.857, 4.002], [0.0, 4.406, 4.002], [-2.001, 2.857, 4.002], [-12.006, 0.0, 6.003], [-14.007, 1.308, 6.003], [-8.004, 0.0, 6.003], [-10.005, 1.308, 6.003], [-4.002, 0.0, 6.003], [-6.003, 1.308, 6.003], [0.0, 0.0, 6.003], [-2.001, 1.308, 6.003], [-12.007, 4.319, 7.88], [-0.068, 4.368, 7.899], [-7.936, 4.368, 7.898], [-4.003, 4.413, 8.073], [-5.932, 2.788, 8.107], [-2.072, 2.789, 8.107], [-14.038, 2.804, 8.105], [-9.975, 2.806, 8.103], [-0.048, 5.855, 9.731], [-7.961, 5.857, 9.727], [-12.006, 5.593, 9.795], [-9.995, 1.24, 10.198], [-14.02, 1.237, 10.202], [-4.005, 5.302, 10.359], [-5.806, 1.386, 10.365], [-2.205, 1.388, 10.365], [-16.078, 3.992, 11.113], [-7.953, 4.0, 11.116], [-12.01, 3.525, 11.194], [-4.008, 2.77, 12.382], [-9.526, 2.627, 12.542], [-14.501, 2.627, 12.542], [-6.599, 5.69, 12.54], [-1.42, 5.688, 12.537], [-12.014, 5.575, 12.713], [-1.289, 2.806, 12.808], [-6.729, 2.807, 12.804], [-14.752, 5.473, 12.937], [-9.275, 5.472, 12.934], [-4.009, 5.607, 13.162], [-12.013, 2.731, 13.418], [-0.015, 1.336, 14.879], [-8.004, 1.335, 14.878], [-2.66, 4.147, 14.891], [-5.359, 4.148, 14.891], [-5.367, 1.39, 14.871], [-2.652, 1.389, 14.871], [-0.024, 4.162, 14.941], [-7.995, 4.162, 14.941], [-13.377, 4.192, 15.036], [-10.65, 4.193, 15.036], [-10.638, 1.237, 15.007], [-13.388, 1.237, 15.006], [-9.336, 2.727, 17.118], [-12.014, 5.572, 17.17], [-14.691, 2.727, 17.118], [-1.348, 5.611, 17.081], [-4.009, 2.77, 17.083], [-6.671, 5.611, 17.08], [-9.334, 5.591, 17.193], [-12.014, 2.712, 17.197], [-14.693, 5.59, 17.193], [-1.346, 2.747, 17.141], [-4.01, 5.632, 17.118], [-6.673, 2.747, 17.141], [-10.678, 4.157, 19.272], [-13.35, 1.304, 19.272], [-0.018, 4.168, 19.252], [-2.681, 1.315, 19.224], [-5.341, 4.179, 19.224], [-8.002, 1.31, 19.254], [-8.001, 4.168, 19.252], [-10.677, 1.304, 19.272], [-13.35, 4.157, 19.272], [-0.017, 1.31, 19.253], [-2.678, 4.179, 19.224], [-5.338, 1.315, 19.224], [-9.341, 5.591, 21.319], [-12.014, 2.736, 21.323], [-14.687, 5.591, 21.318], [-1.347, 2.736, 21.303], [-4.01, 5.594, 21.302], [-6.673, 2.736, 21.303], [-9.342, 2.735, 21.449], [-12.014, 5.594, 21.456], [-14.686, 2.735, 21.449], [-1.345, 5.592, 21.44], [-4.01, 2.736, 21.422], [-6.675, 5.592, 21.44], [-10.673, 4.187, 23.582], [-13.352, 1.326, 23.584], [-16.013, 4.167, 23.581], [-2.678, 1.295, 23.572], [-5.339, 4.16, 23.57], [-8.02, 1.305, 23.586], [-8.015, 4.167, 23.58], [-10.676, 1.326, 23.584], [-13.355, 4.186, 23.581], [-16.008, 1.305, 23.585], [-2.68, 4.16, 23.569], [-5.342, 1.295, 23.572], [-9.352, 5.649, 25.791], [-12.014, 2.801, 25.661], [-14.676, 5.649, 25.791], [-1.325, 2.722, 25.679], [-4.01, 5.569, 25.751], [-6.695, 2.722, 25.679], [-9.362, 2.795, 25.842], [-12.014, 5.653, 25.827], [-14.666, 2.794, 25.841], [-1.335, 5.57, 25.812], [-4.01, 2.715, 25.854], [-6.685, 5.57, 25.812]]}}], "notes_on_the_results": {"notes": ["in cells 1, 2 and 3 the two interfaces together are rich in the semiconductor's anions, as the search could choose among a face's endings and add atoms; a real contact with fewer to draw on could have another barrier", "in 1 of its 3 cells the two crystals have mixed, so the interface isn't abrupt: the barrier there is that of the mixed layer found, and not of the contact's own crystal and face, and the interface energy includes the heat of that reaction, as far as this thin cell and short search let it go", "the search could add or remove atoms at the chemical potentials given, as if from a reservoir, and the interface energy includes what that gained; had the two crystals been their only source, with pure elements left over or the alloy's proportions shifted, the same cells would give 1.57 J/m², or less if those elements reacted in turn"]}, "run_times": ["structure search with the learned potential PET-MAD, 3 runs (148 to 202 atoms): 847 to 1,166 s each on 16 vCPUs (AMD EPYC).", "r²SCAN relaxation of a contact's cell in our DFT code, 3 runs (148 to 202 atoms): 122 to 267 s each on 16 vCPUs (AMD EPYC, Intel Xeon).", "r²SCAN single point of a contact's cell in our DFT code, 2 runs (201 to 202 atoms): 82 to 95 s each on 32 vCPUs (AMD EPYC, Intel Xeon).", "r²SCAN single point of the bulk semiconductor in our DFT code (4 atoms): 4 s on 16 vCPUs (AMD EPYC).", "r²SCAN single points of the bulk references in our DFT code, 5 runs (1 to 8 atoms): 4 to 22 s each on 8 vCPUs (AMD EPYC, Intel Xeon).", "r²SCAN single points of the bulk references in our DFT code, 2 runs (1 to 2 atoms): 5 to 6 s each on 16 vCPUs (AMD EPYC).", "r²SCAN single point of a contact's cell in our DFT code (148 atoms): 123 s on 16 vCPUs (Intel Xeon)."]}